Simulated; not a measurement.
{"formula": "KGdCoO3", "space_group": "Cmcm", "property": "magnetic ordering temperature, exchange couplings and magnons", "method": {"name": "r²SCAN linear response, with a classical Monte Carlo", "program": "The DFT code and UppASD 6.0.2"}, "notes": ["These values belong to the calculated collinear order, which may well not be the real one, and another order would have others.", "The spins are turned slightly, with all the electrons free to relax, and the energy is mapped on E = −Σ J e·e over pairs of unit vectors, so a positive J favours parallel spins.", "The response leaves out the U with which the crystal was relaxed.", "The model leaves out anisotropy, which can hold a collinear order against a small gain.", "The Curie–Weiss temperature is much rougher than an ordering temperature, and can have the wrong sign where couplings compete.", "A coupling's neighbours are the number of such pairs that an atom of its first site has, on average.", "An element's sites are numbered as they come in the structure.", "The remaining notes are on the crystal's structure and ground state.", "In our tests on oxides, the gap in r²SCAN with a U missed measured ones by 0.5 eV on average, and was about as often too wide as too narrow.", "r²SCAN+U can choose the wrong magnetic order, or give one to a crystal that really has none."], "caution": "Some of these results are doubtful; see the notes after them.", "values": {"curie_temperature_K": null, "mean_field_temperature_K": 101, "curie_weiss_temperature_K": -129, "model_keeps_the_order": false, "magnon_bandwidth_meV": null, "mean_spins_with_what_they_induce_μB": {"Gd": 6.98, "Co": 2.98}, "chief_couplings": [{"pair": "Gd–Co", "distance_Å": 2.98, "neighbours": 4, "spins": "opposed", "J_meV": -9.4}, {"pair": "Gd–Gd", "distance_Å": 3.55, "neighbours": 2, "spins": "parallel", "J_meV": -1.8}, {"pair": "Co–Co", "distance_Å": 3.55, "neighbours": 2, "spins": "parallel", "J_meV": -7.0}, {"pair": "Co–Co", "distance_Å": 4.78, "neighbours": 2, "spins": "parallel", "J_meV": -3.3}, {"pair": "Co–Co", "distance_Å": 6.26, "neighbours": 4, "spins": "parallel", "J_meV": 0.03}]}, "structure": {"cell": {"a": 3.555, "b": 12.005, "c": 9.363}, "sites": [["K", "4c", 0, 0.2686, 0.25], ["Gd", "4a", 0, 0, 0], ["Co", "4c", 0, 0.5407, 0.25], ["O", "4c", 0, 0.9548, 0.25], ["O", "8f", 0, 0.3888, 0.5669]], "relaxed_in": "r²SCAN+U (U = 2.3 eV on Co)", "starting_structure": "a calculated one from the Open Quantum Materials Database"}, "ground_state": {"method": "r²SCAN+U", "program": "dft", "energy_above_hull_meV_per_atom": 111, "magnetic_order": "ferrimagnetic", "kind_of_order_is_decided_in_this_method": false}, "notes_on_the_results": {"notes": ["In this calculation it is an insulator, with a gap of 0.32 eV. That is judged on a k-mesh, between whose points so narrow a gap may close. The moments on O1 (0.17 μB) and O2 (0.12 μB) count as induced, and not as spins. Induced moments are by Hirshfeld's partitioning.", "All of one atom's couplings add up to: Gd +33.6, Co +16.7 meV. In such a sum each counts as positive where it favours this order. The model fades them out between 7 and 14 Å, and each sum is of the faded ones, though the chief couplings are given whole. In the model, parallel spins lie 37 meV per spin above this order, with the structure held.", "Cooled in UppASD, the model ends in a spiral or canted state, 0.06 meV per spin below this order. That gain is 0.5% of the cooled state's energy. In that state the Gd–Co pairs at 2.98 Å that are opposed in this order have a mean cosine of −0.92, and the Co–Co pairs at 3.55 Å that are parallel in this order have a mean cosine of +0.70.", "In a classical Monte Carlo (UppASD) the cooled state orders at 32 K, against 101 K in mean field. Since that state isn't the collinear order that was calculated, only the mean-field figure, which is nearly the same for both, is given as a value. In one direction its order has next to no stiffness, since its layers or chains are hardly coupled or since couplings cancel, and a lone layer or chain of such spins never quite orders. So the Monte Carlo's figure is only an estimate: the temperature at which the order spreads across the finite sample that was simulated, or across one of its layers. Whether and where the real crystal orders would depend on its anisotropy and on quantum fluctuations, which are left out. In a ferrimagnet the Curie–Weiss temperature describes only the susceptibility far above the transition, and says little about the transition itself.", "The response is on a k-mesh of 144 points, with a smearing of 0.05 eV.", "With the same couplings, quantum spins that all had one S would have mean-field and Curie–Weiss temperatures (S + 1)/S times as large as these classical ones. But the model's moments differ in size, and if the real spins do too, no such factor holds.", "The remaining notes are on the crystal's structure and ground state.", "The magnetic order is undecided, since the lowest states are too close to rank with confidence."]}, "run_times": {"this_property": ["r²SCAN single point (12 atoms, 96 k-points, spin-polarised, light settings): 25 s on 4 vCPUs (AMD EPYC).", "r²SCAN single point with exchange couplings (12 atoms, 144 k-points, spin-polarised): 9.6 min on 4 vCPUs (Intel Xeon).", "UppASD, classical Heisenberg Monte Carlo temperature scan with the model's ground state (4 spins and 456 couplings per cell, supercells of some thousands of spins): 4.0 min on 2 vCPUs (AMD EPYC).", "Together these used 48 vCPU-minutes."]}}